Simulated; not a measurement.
{"formula": "Ca(H2PO2)2", "space_group": "C2/c", "property": "relaxed structure and formation energy", "method": {"name": "r²SCAN+rVV10", "program": "dft", "known_error": "On layered crystals in our tests, it missed measured formation enthalpies by 0.08 eV per atom and volumes by 1.9% on average. Its competing phases and elements may have used any of our builds. Put on one zero, their energies agreed within 0.13 meV per atom in nine of ten, but about one magnetic run in fifty ended in another state."}, "notes": ["The hull is built from a list of measured and predicted phases of these elements, in the same method. Most of those were relaxed by a learned potential and then loosely by DFT, which in a few left the potential's cell as it was.", "The formation energy leaves out zero-point energy, which matters with so much hydrogen.", "A label such as H1 counts that element's sites, in the structure's order.", "The formation energy is relative to fcc Ca, H₂ molecules, black P (measured enthalpies usually start from red P or else from white P, which lies higher) and O₂ molecules.", "Our list of phases has no other structure of this formula, so none was compared.", "The gap in r²SCAN+rVV10 is typically 20 to 30% too narrow, by our tests."], "structure": {"cell": {"a": 14.968, "b": 5.665, "c": 6.483, "beta": 102.4}, "sites": [["Ca", "4e", 0, 0.1712, 0.25], ["H", "8f", 0.1735, 0.2211, 0.9357], ["H", "8f", 0.2239, 0.3104, 0.6473], ["P", "8f", 0.1439, 0.3113, 0.7296], ["O", "8f", 0.0768, 0.1326, 0.6075], ["O", "8f", 0.1114, 0.439, 0.2406]], "relaxed_in": "r²SCAN+rVV10", "before_relaxation": {"source": "a calculated one from the Materials Project", "space_group": "C2/c", "cell": {"a": 15.095, "b": 5.688, "c": 6.579, "beta": 101.82}, "sites": [["Ca", "4e", 0, 0.1666, 0.25], ["H", "8f", 0.1727, 0.2303, 0.9221], ["H", "8f", 0.22, 0.3144, 0.6343], ["P", "8f", 0.142, 0.3173, 0.7199], ["O", "8f", 0.0753, 0.1387, 0.6046], ["O", "8f", 0.1105, 0.434, 0.2305]]}}, "values": {"formation_energy_eV_per_atom": -1.636, "energy_above_hull_meV_per_atom": 52, "cohesive_energy_eV_per_atom": 4.37, "band_gap_eV": 6.04, "gap_is_direct": false, "least_direct_gap_eV": 6.1, "density_g_per_cm3": 2.1, "volume_Å3_per_atom": 12.2, "magnetic_order": "none", "dimensions_of_bonding": 2, "is_polar": false, "nearest_neighbours_Å": {"H–P": 1.41, "P–O": 1.5, "Ca–O": 2.27}, "neighbours": {"Ca": "6 O (2 at 2.27, 2 at 2.36 and 2 at 2.37 Å) [CaO₆ octahedron, angles 74 to 104°]", "H1": "1 P at 1.41 Å", "H2": "1 P at 1.41 Å", "P": "2 H at 1.41 Å and 2 O at 1.50 and 1.52 Å (O–P–O 118°)", "O1": "1 P at 1.52 Å and 2 Ca at 2.36 and 2.37 Å", "O2": "1 P at 1.50 Å and 1 Ca at 2.27 Å"}, "shortest_distances_of_other_pairs_Å": {"Ca–Ca": 3.78}, "lowest_mixture_of_other_formulas": [{"formula": "CaHPO4", "space_group": "P1", "share_of_atoms": 0.636, "formation_energy_eV_per_atom": -2.638, "structure_is_from": "the Materials Project"}, {"formula": "PH3", "space_group": "Pnma", "share_of_atoms": 0.364, "formation_energy_eV_per_atom": -0.027, "structure_is_from": "our own calculations"}], "energy_above_that_mixture_meV_per_atom": 52}, "measured": ["Measured: density 2.02 g/cm³ (monoclinic).", "Measured: formation enthalpy -1752.7 kJ/mol (single crystal, 298 K).", "Measured: formation enthalpy -1752.7 kJ/mol, or -1.6514 eV/atom (single crystal, 298 K)."], "notes_on_the_results": {"notes": ["DFT reaches this structure both by itself and after a learned potential has taken the relaxation's first steps. No distortion of lower symmetry was looked for, except any that an order of spins or orbitals brings, so the crystal may be unstable against one.", "Through its 6 O, Ca shares edges with 2 Ca, and corners with 6 P. Through its 2 H and 2 O, P shares corners with 3 Ca.", "The strongest bonds, judged by their lengths, form layers, and the shortest contact between those is H–H at 2.29 Å. Between atoms other than H it is P–O at 3.89 Å.", "No moments survive from a start with parallel spins.", "The band gap is indirect, from the zone-boundary point k = (1, 0, 0) to Γ. The least direct gap lies at the zone-boundary point k = (1, 0, 0). Here k is in the reciprocal axes of the conventional cell."]}, "run_times": {"relaxation_and_ground_state": ["r²SCAN+rVV10 single point, 2 runs (22 atoms, 36 k-points, spin-polarised): 8 to 9 s each on 16 vCPUs (AMD EPYC).", "r²SCAN+rVV10 relaxation, 4 runs (22 atoms): from 9 s (30 k-points, 6 steps) to 17 s (36 k-points, 12 steps) on 16 vCPUs (AMD EPYC), summing to 45 s.", "r²SCAN+rVV10 single point with band energies, 2 runs (22 atoms, 48 k-points): 4 s (bands at 20 k-points) and 12 s (bands at 105 k-points) on 16 vCPUs.", "Together these used 21 vCPU-minutes."]}}